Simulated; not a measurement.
{"material": "P2₁/c MoO₂(10-1) on C2/m NbTe₂(20-1)", "family": "joints between two conductors", "design": {"substrate": "NbTe2", "film": "MoO2", "fit": 1}, "method": "One abrupt interface between two stoichiometric slabs in vacuum, at 0 K, with the film strained to the substrate. Indices are on the axes of each space group's standard setting. Each crystal was relaxed beforehand in r²SCAN+rVV10 in VASP. The learned potential PET-MAD ranked its faces and endings, and with D3 chose the arrangement, and but for magnetic metals and some other magnets set the film's thinning and inner displacements and each slab's far face, which DFT holds as they are. r²SCAN+rVV10 in our DFT code (PAW, 480 eV, dipole correction) relaxed up to 6 Å on each side of the interface, and the same atoms of each slab alone, for up to three pairs of endings. The values are those of the pair with the highest work of separation less the cost of its two cuts, which is the potential's less what the bare slabs gain in DFT.", "check_against_measurements": {"summary": "The works were compared with published values for 30 pairs. The 6 pairs of solid elements, whose values rest on estimated surface energies, were 0.27 J/m² off (root mean square), but the 24 of a metal on a carbide, nitride or boride, mostly measured as liquid drops and then raised by 28% (the median by which the solid metals' calculated surface energies exceed their liquids' measured surface tensions), were 1.3 J/m² too high on average, and their differences hardly beat predicting none (1.15 against 1.26 J/m²). The work functions of 41 faces, nearly all of elements, were 0.31 eV off, and 0.11 eV too low on average. Works between other compounds, and the distance, are unchecked. About a fifth of the library was added after this comparison: most of its magnets, ordered alloys and semimetals, every crystal of over 24 atoms, and those with Pr, Nd or a noble gas.", "properties": {"work of separation": {"bar": "missed, with an error in a change of 1.18 J/m², against a bar of 0.45 and 1.44 for predicting no change", "least_change_taken_as_resolved": "1.45 J/m²"}, "contact potential": {"bar": "missed, with an error in a change of 0.41 eV, against a bar of 0.30 and 0.82 for predicting no change", "least_change_taken_as_resolved": "0.45 eV"}}}, "warnings": ["MoO₂ is taken to have no magnetic order, and so has no spin here, whether or not r²SCAN would give it a moment.", "Nothing tests how far the two crystals would react in time, or whether this interface could be grown. Other faces, endings or oxygen contents can give very different values."], "substrate": {"formula": "NbTe2", "space_group": "C2/m", "lattice_lengths_A": [14.805, 3.678, 9.427], "face": "(20-1)", "cells_in_the_ending": 1, "outer_planes_before_relaxing": "Te₂, Te at 0.6 Å, Nb₃ at 2.0 Å", "on_the_relaxed_bare_face": "each element's outermost atom lies at a depth of 0.0 Å for Te and 1.9 Å for Nb", "bare_work_function_eV": 5.04}, "film": {"formula": "MoO2", "space_group": "P2_1/c", "lattice_lengths_A": [5.534, 4.865, 5.636], "face": "(10-1)", "cells_in_the_ending": 1, "outer_planes_before_relaxing": "O₂, Mo₂ at 1.1 Å, O₂ at 2.2 Å, O₂ at 2.5 Å (the cut goes through a plane of O₃, and leaves it partly filled, with O₂)", "on_the_relaxed_bare_face": "each element's outermost atom lies at a depth of 0.0 Å for O and 1.3 Å for Mo", "note": "The lattice lengths are the unstrained crystal's, and the bare levels the strained film's.", "bare_work_function_eV": 6.14}, "fit": "4 cells of MoO₂(10-1) on 3 of NbTe₂(20-1), with [101] along [010], in 107.4 Å² and 174 atoms; the film is strained by +0.1% and −0.9% in the plane and +0.4% along its normal", "values": {"work_of_separation_J_per_m2": 0.29, "shortest_distance_across_A": 3.08, "contact_potential_eV": 1.1}, "standard_errors": {}, "definitions": {"work_of_separation_J_per_m2": "The energy to part the interface into two relaxed slabs, with the film still strained.", "shortest_distance_across_A": "The shortest distance between an atom of the substrate and one of the film.", "contact_potential_eV": "The film's work function less the substrate's, on the bare faces that join."}, "search": ["the learned potential PET-MAD, with D3's dispersion, relaxed 32 placings, and has a work of separation of 0.26 J/m² for this one", "NbTe₂ ends, before relaxing and in one cell of its face, in Te₂, Te at 0.6 Å, Nb₃ at 2.0 Å", "MoO₂ ends, before relaxing and in one cell of its face, in O₂, Mo₂ at 1.1 Å, O₂ at 2.2 Å, O₂ at 2.5 Å (the cut goes through a plane of O₃, and leaves it partly filled, with O₂)"], "other_endings": [], "bonding": "shortest distance across 3.08 Å (O–Te, the film's atom first); contacts within 1.17 times their covalent radii and 0.7 Å of both atoms' shortest: none", "structure": {"cell_A": [[-11.035, 0.0, 0.0], [-5.517, -9.736, 0.0], [0.0, 0.0, 40.32]], "symbols": "Te Te Te Nb Nb Nb Te Te Te Te Te Te Nb Nb Nb Te Te Te Te Te Te Nb Nb Nb Te Te Te Te Te Te Nb Nb Nb Te Te Te Te Te Te Nb Nb Nb Te Te Te Te Te Te Nb Nb Nb Te Te Te O O Mo Mo O O O O Mo Mo O O O O Mo Mo O O O O Mo Mo O O O O Mo Mo O O O O Mo Mo O O O O Mo Mo O O O O Mo Mo O O O O Mo Mo O O O O Mo Mo O O O O Mo Mo O O O O Mo Mo O O O O Mo Mo O O O O Mo Mo O O O O Mo Mo O O O O Mo Mo O O O O Mo Mo O O O O Mo Mo O O O O Mo Mo O O O O Mo Mo O O", "substrate_atoms": 54, "positions_from_the_learned_potential_A": [[-9.2, -1.14, 7.28], [-11.04, -4.24, 7.32], [-9.2, -7.59, 7.81], [-11.03, -0.47, 9.2], [-9.2, -3.24, 9.25], [-11.04, -6.01, 9.32], [-11.04, -8.62, 10.67], [-11.04, -2.27, 11.17], [-9.2, -5.33, 11.22], [-9.17, -7.68, 13.93], [-9.22, -0.98, 14.0], [-11.0, -4.37, 14.46], [-11.02, -6.98, 15.81], [-12.99, -9.72, 15.94], [-9.21, -2.77, 15.99], [-9.19, -5.39, 17.27], [-11.02, -8.75, 17.79], [-11.02, -2.1, 17.92], [-5.52, -1.14, 7.28], [-7.36, -4.24, 7.32], [-5.52, -7.59, 7.81], [-7.35, -0.47, 9.2], [-5.52, -3.24, 9.25], [-7.36, -6.01, 9.32], [-7.36, -8.62, 10.67], [-7.36, -2.27, 11.17], [-5.52, -5.33, 11.22], [-5.51, -7.67, 13.91], [-5.52, -0.92, 14.06], [-7.37, -4.36, 14.48], [-7.32, -6.97, 15.83], [-9.06, -9.73, 15.93], [-5.59, -2.77, 15.96], [-5.52, -5.37, 17.31], [-7.34, -8.69, 17.87], [-7.37, -2.09, 17.91], [-1.84, -1.14, 7.28], [-3.68, -4.24, 7.32], [-12.88, -7.59, 7.81], [-3.68, -0.47, 9.2], [-1.85, -3.24, 9.25], [-3.68, -6.01, 9.32], [-14.72, -8.62, 10.67], [-3.68, -2.27, 11.17], [-12.88, -5.33, 11.22], [-12.88, -7.67, 13.93], [-1.8, -0.98, 13.98], [-3.67, -4.33, 14.51], [-14.73, -6.95, 15.81], [-5.51, -9.72, 15.94], [-1.73, -2.78, 15.95], [-12.86, -5.38, 17.28], [-14.73, -8.66, 17.86], [-3.65, -2.15, 17.8], [-8.86, -0.81, 33.04], [-6.19, -1.27, 32.77], [-10.2, -0.77, 31.7], [-7.62, -0.82, 31.57], [-11.67, -9.41, 30.81], [-14.46, -9.36, 30.67], [-10.28, -2.12, 30.42], [-7.6, -2.19, 30.3], [-11.56, -8.07, 29.29], [-9.1, -3.15, 29.17], [-13.06, -9.03, 28.3], [-15.89, -9.14, 28.14], [-6.19, -1.81, 27.97], [-9.01, -1.72, 27.83], [-7.45, -0.72, 26.9], [-5.0, -0.79, 26.74], [-14.48, -9.51, 25.84], [-11.78, -9.42, 25.69], [-7.6, -2.11, 25.5], [-10.43, -2.22, 25.36], [-14.4, -8.1, 24.48], [-6.42, -3.18, 24.36], [-15.89, -9.07, 23.36], [-13.21, -9.14, 23.24], [-9.03, -1.89, 22.99], [-6.31, -1.83, 22.84], [-10.35, -0.7, 22.09], [-7.78, -0.75, 21.95], [-6.27, -0.23, 20.88], [-9.13, -0.7, 20.61], [-3.34, -0.81, 33.04], [-11.71, -1.27, 32.77], [-4.68, -0.77, 31.7], [-2.1, -0.82, 31.57], [-6.15, -9.41, 30.81], [-8.95, -9.36, 30.67], [-4.76, -2.12, 30.42], [-2.09, -2.19, 30.3], [-6.04, -8.07, 29.29], [-3.58, -3.15, 29.17], [-7.54, -9.03, 28.3], [-10.37, -9.14, 28.14], [-11.7, -1.81, 27.97], [-3.49, -1.72, 27.83], [-1.94, -0.72, 26.9], [-10.52, -0.79, 26.74], [-8.96, -9.51, 25.84], [-6.27, -9.42, 25.69], [-2.09, -2.1, 25.5], [-4.91, -2.21, 25.35], [-8.88, -8.09, 24.49], [-11.93, -3.18, 24.36], [-10.37, -9.06, 23.37], [-7.69, -9.14, 23.26], [-3.52, -1.91, 22.95], [-11.83, -1.84, 22.84], [-4.83, -0.68, 22.1], [-2.27, -0.73, 21.97], [-0.76, -0.24, 20.88], [-3.6, -0.56, 20.62], [-3.34, -5.68, 33.04], [-11.71, -6.14, 32.77], [-4.68, -5.64, 31.7], [-13.14, -5.69, 31.57], [-11.67, -4.55, 30.81], [-3.43, -4.49, 30.67], [-4.76, -6.99, 30.42], [-13.12, -7.06, 30.3], [-11.56, -3.2, 29.29], [-14.61, -8.02, 29.17], [-13.06, -4.16, 28.3], [-4.85, -4.27, 28.14], [-11.7, -6.68, 27.97], [-14.53, -6.59, 27.83], [-12.97, -5.59, 26.9], [-10.52, -5.66, 26.74], [-3.45, -4.64, 25.84], [-11.78, -4.56, 25.69], [-13.12, -6.97, 25.5], [-4.91, -7.07, 25.35], [-3.37, -3.24, 24.48], [-11.94, -8.04, 24.36], [-4.85, -4.2, 23.35], [-13.21, -4.28, 23.24], [-14.55, -6.77, 22.95], [-11.82, -6.71, 22.83], [-4.83, -5.56, 22.07], [-13.3, -5.6, 21.94], [-11.79, -5.11, 20.85], [-3.6, -5.51, 20.59], [-8.86, -5.68, 33.04], [-6.19, -6.14, 32.77], [-10.2, -5.64, 31.7], [-7.62, -5.69, 31.57], [-6.15, -4.55, 30.81], [-8.95, -4.49, 30.67], [-10.28, -6.99, 30.42], [-7.6, -7.06, 30.3], [-6.04, -3.2, 29.29], [-9.1, -8.02, 29.17], [-7.54, -4.16, 28.3], [-10.37, -4.27, 28.14], [-6.19, -6.68, 27.97], [-9.01, -6.59, 27.83], [-7.45, -5.59, 26.9], [-5.0, -5.66, 26.74], [-8.96, -4.65, 25.84], [-6.27, -4.56, 25.69], [-7.6, -6.97, 25.51], [-10.43, -7.08, 25.35], [-8.88, -3.23, 24.48], [-6.41, -8.04, 24.36], [-10.37, -4.2, 23.35], [-7.69, -4.27, 23.23], [-9.03, -6.77, 22.96], [-6.31, -6.71, 22.83], [-10.35, -5.56, 22.07], [-7.78, -5.61, 21.95], [-6.28, -5.13, 20.85], [-9.11, -5.55, 20.59]], "relaxed_positions_A": [[-9.2, -1.14, 7.28], [-11.04, -4.24, 7.32], [-9.2, -7.59, 7.81], [-11.03, -0.47, 9.2], [-9.2, -3.24, 9.25], [-11.04, -6.01, 9.32], [-11.04, -8.62, 10.67], [-11.04, -2.27, 11.17], [-9.2, -5.33, 11.22], [-9.18, -7.8, 13.95], [-9.21, -1.1, 14.02], [-11.04, -4.46, 14.54], [-11.05, -7.08, 15.84], [-13.0, -9.84, 15.97], [-9.22, -2.86, 16.02], [-9.2, -5.48, 17.29], [-11.03, -8.82, 17.84], [-11.04, -2.19, 17.98], [-5.52, -1.14, 7.28], [-7.36, -4.24, 7.32], [-5.52, -7.59, 7.81], [-7.35, -0.47, 9.2], [-5.52, -3.24, 9.25], [-7.36, -6.01, 9.32], [-7.36, -8.62, 10.67], [-7.36, -2.27, 11.17], [-5.52, -5.33, 11.22], [-5.53, -7.8, 13.93], [-5.52, -1.07, 14.11], [-7.36, -4.45, 14.57], [-7.35, -7.07, 15.86], [-9.07, -9.85, 15.97], [-5.52, -2.85, 16.06], [-5.51, -5.47, 17.31], [-7.35, -8.79, 17.92], [-7.39, -2.18, 17.97], [-1.84, -1.14, 7.28], [-3.68, -4.24, 7.32], [-12.88, -7.59, 7.81], [-3.68, -0.47, 9.2], [-1.85, -3.24, 9.25], [-3.68, -6.01, 9.32], [-14.72, -8.62, 10.67], [-3.68, -2.27, 11.17], [-12.88, -5.33, 11.22], [-12.89, -7.8, 13.94], [-1.82, -1.11, 14.01], [-3.69, -4.44, 14.56], [-14.73, -7.06, 15.84], [-5.54, -9.85, 15.96], [-1.82, -2.87, 16.02], [-12.87, -5.48, 17.31], [-14.75, -8.77, 17.91], [-3.66, -2.19, 17.97], [-8.87, -0.8, 32.91], [-6.2, -1.27, 32.65], [-10.21, -0.77, 31.57], [-7.63, -0.82, 31.45], [-11.68, -9.41, 30.68], [-14.47, -9.36, 30.54], [-10.29, -2.12, 30.29], [-7.61, -2.19, 30.17], [-11.57, -8.06, 29.16], [-9.11, -3.15, 29.05], [-13.07, -9.03, 28.17], [-15.9, -9.13, 28.02], [-6.2, -1.8, 27.85], [-9.02, -1.72, 27.7], [-7.47, -0.71, 26.78], [-5.01, -0.79, 26.62], [-14.49, -9.48, 25.71], [-11.8, -9.38, 25.6], [-7.64, -2.08, 25.34], [-10.44, -2.19, 25.19], [-14.4, -8.09, 24.33], [-6.44, -3.2, 24.24], [-15.93, -9.1, 23.26], [-13.2, -9.21, 23.16], [-9.04, -1.99, 22.68], [-6.3, -1.99, 22.62], [-10.42, -0.74, 21.99], [-7.68, -0.79, 21.87], [-6.24, -0.44, 20.62], [-9.1, -0.52, 20.6], [-3.35, -0.8, 32.91], [-11.72, -1.27, 32.65], [-4.69, -0.77, 31.57], [-2.12, -0.82, 31.45], [-6.16, -9.41, 30.68], [-8.96, -9.36, 30.54], [-4.77, -2.12, 30.29], [-2.1, -2.19, 30.17], [-6.05, -8.06, 29.16], [-3.59, -3.15, 29.05], [-7.55, -9.03, 28.17], [-10.38, -9.13, 28.02], [-11.71, -1.8, 27.85], [-3.5, -1.72, 27.7], [-1.95, -0.71, 26.78], [-10.53, -0.79, 26.62], [-8.97, -9.48, 25.72], [-6.28, -9.38, 25.61], [-2.12, -2.07, 25.34], [-4.92, -2.19, 25.18], [-8.88, -8.09, 24.33], [-11.96, -3.2, 24.24], [-10.42, -9.09, 23.27], [-7.68, -9.22, 23.18], [-3.52, -1.99, 22.64], [-11.81, -2.0, 22.6], [-4.9, -0.72, 21.99], [-2.16, -0.76, 21.88], [-0.74, -0.41, 20.62], [-3.57, -0.35, 20.63], [-3.35, -5.67, 32.91], [-11.72, -6.14, 32.65], [-4.69, -5.64, 31.57], [-13.15, -5.68, 31.45], [-11.68, -4.54, 30.68], [-3.44, -4.49, 30.54], [-4.77, -6.98, 30.29], [-13.13, -7.05, 30.17], [-11.57, -3.2, 29.16], [-14.63, -8.01, 29.05], [-13.07, -4.16, 28.17], [-4.86, -4.26, 28.02], [-11.71, -6.67, 27.85], [-14.54, -6.59, 27.7], [-12.98, -5.58, 26.78], [-10.53, -5.66, 26.62], [-3.45, -4.62, 25.71], [-11.8, -4.52, 25.6], [-13.16, -6.94, 25.34], [-4.92, -7.05, 25.19], [-3.37, -3.23, 24.32], [-11.97, -8.06, 24.25], [-4.9, -4.24, 23.23], [-13.2, -4.35, 23.14], [-14.56, -6.85, 22.66], [-11.82, -6.85, 22.61], [-4.9, -5.6, 21.95], [-13.2, -5.65, 21.84], [-11.77, -5.34, 20.57], [-3.57, -5.36, 20.56], [-8.87, -5.67, 32.91], [-6.2, -6.14, 32.65], [-10.21, -5.64, 31.57], [-7.63, -5.68, 31.45], [-6.16, -4.54, 30.68], [-8.96, -4.49, 30.54], [-10.29, -6.98, 30.29], [-7.61, -7.05, 30.17], [-6.05, -3.2, 29.16], [-9.11, -8.01, 29.05], [-7.55, -4.16, 28.17], [-10.38, -4.26, 28.02], [-6.2, -6.67, 27.85], [-9.02, -6.59, 27.7], [-7.47, -5.58, 26.78], [-5.01, -5.66, 26.62], [-8.97, -4.62, 25.71], [-6.28, -4.52, 25.6], [-7.64, -6.94, 25.35], [-10.44, -7.05, 25.19], [-8.88, -3.23, 24.33], [-6.44, -8.06, 24.25], [-10.41, -4.24, 23.24], [-7.68, -4.35, 23.15], [-9.04, -6.85, 22.66], [-6.3, -6.85, 22.62], [-10.42, -5.6, 21.96], [-7.67, -5.65, 21.85], [-6.26, -5.34, 20.58], [-9.09, -5.35, 20.57]], "largest_force_eV_per_A": 0.068}, "run_times": ["structure search with the learned potential PET-MAD and D3 (174 atoms): 307 s on 16 vCPUs (AMD EPYC).", "r²SCAN+rVV10 relaxation of a slab in our DFT code, 3 runs (54 to 174 atoms): 78 to 1,052 s each on 16 vCPUs (AMD EPYC).", "r²SCAN+rVV10 single point of a slab in our DFT code (174 atoms): 173 s on 60 vCPUs (AMD EPYC).", "r²SCAN+rVV10 single point of a slab in our DFT code, 2 runs (54 to 120 atoms): 58 to 162 s each on 16 vCPUs (AMD EPYC)."]}